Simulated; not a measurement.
{"formula": "Zr", "space_group": "P6_3/mmc", "property": "the elastic constants, and the bulk, shear and Young's moduli", "method": {"name": "small strains, starting from the crystal as relaxed in SCAN", "program": "VASP 6.6.1", "run_in": "SCAN", "as_run": ["VASP strained the relaxed crystal, in SCAN."], "in_general": "The cell is strained slightly along each independent direction, its atoms are relaxed, and the elastic constants are read from the stresses, in the ground state's own method and magnetic order. The moduli are Hill's means for a dense polycrystal at 0 K. They say how a perfect crystal gives at first, and nothing of when it yields or breaks. Our DFT code, VASP or ABINIT gives the forces and stresses, and our own scripts fit the constants to them. Outside our DFT code they also relax the atoms, and they correct VASP's stress for its cutoff."}, "notes": ["VASP strained the relaxed crystal, in SCAN."], "structure": {"cell": {"a": 3.239, "c": 5.165}, "sites": [["Zr", "2c", "1/3", "2/3", 0.25]], "relaxed_in": "SCAN", "starting_structure": "a measured one from the Crystallography Open Database"}, "values": {"bulk_modulus_in_GPa": 95, "shear_modulus_in_GPa": 38, "Young's_modulus_in_GPa": 101}, "notes_on_the_results": {"notes": ["Elastic constants in GPa (atoms relaxed under strains of about 2%, x along a and y in the plane of a and b): C₁₁ = 151, C₁₂ = 62.6, C₁₃ = 66.1, C₃₃ = 165, C₄₄ = 29.7.", "A polycrystal, by Hill's mean: bulk modulus 94.9 GPa, shear modulus 38.0 GPa, Young's modulus 101 GPa, Poisson's ratio 0.32."]}, "run_times": {"this_calculation": ["The learned potential PET-OMat, finite-difference Hessian to precondition DFT's relaxation, 4 runs (2 atoms): 1 to 10 s each on 4 vCPUs (AMD EPYC), summing to 21 s.", "VASP, SCAN relaxation in a fixed cell for the elastic constants, 2 runs (2 atoms, 10,000 k-points, 1 step): 89 to 91 s each on 16 vCPUs.", "VASP, SCAN relaxation in a fixed cell for the elastic constants, 2 runs (2 atoms, 10,000 k-points, 4 steps): 19 to 21 min each on 32 vCPUs (Intel Xeon).", "Together these used 22 vCPU-hours."]}}